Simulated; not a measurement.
{"formula": "PdIr2S4", "space_group": "Pnma", "property": "spin–orbit splittings at the band edges", "method": {"name": "r²SCAN with spin–orbit coupling", "program": "dft", "known_error": "In our tests on 11 semiconductors with no atom heavier than tellurium, r²SCAN's split-off energies were typically 5% under the measured ones (in Carrier and Wei, arXiv:cond-mat/0403409), while its gaps are usually too narrow, and its spin splittings have had only one test against measurement (Sakano et al., arXiv:1205.3005)."}, "notes": ["The bands, and so the gap, were made self-consistent with spin–orbit coupling, with no atom moved.", "The crystal has an inversion, which with time reversal keeps every level twofold, so no band's spins are split.", "Coordinates of k are in the reciprocal axes of the conventional cell."], "values": {"r²SCAN_gap_without_the_coupling_eV": 0.5, "r²SCAN_gap_with_the_coupling_eV": 0.47, "valence_top_at": "near k = (0.01, 0.15, 0.47)", "conduction_bottom_at": "near k = (0.01, 0.39, 0.01)", "valence_spin_splitting_meV": 0, "valence_spin_splitting_coefficient_α_eV_Å": 0, "conduction_spin_splitting_meV": 0, "conduction_spin_splitting_coefficient_α_eV_Å": 0}, "structure": {"cell": {"a": 11.812, "b": 3.594, "c": 11.411}, "sites": [["Pd", "4c", 0.1221, 0.25, 0.0664], ["Ir", "4c", 0.1049, 0.25, 0.4164], ["Ir", "4c", 0.1576, 0.25, 0.7789], ["S", "4c", 0.0288, 0.25, 0.6112], ["S", "4c", 0.2159, 0.25, 0.2349], ["S", "4c", 0.2747, 0.25, 0.9456], ["S", "4c", 0.4403, 0.25, 0.3678]], "relaxed_in": "r²SCAN", "starting_structure": "a calculated one from the Alexandria database"}, "ground_state": {"method": "r²SCAN", "program": "dft", "energy_above_hull_meV_per_atom": 49, "magnetic_order": "none"}, "notes_on_the_results": {"notes": ["Without the coupling, neither edge is a threefold level that lies clear of the other bands, so no split-off energy is given.", "The remaining notes are on the crystal's structure and ground state.", "At its size, the gap in r²SCAN is typically 20 to 40% too narrow, by our tests, and can be under half the real one."]}, "run_times": {"this_property": ["r²SCAN+SOC single point with band energies (28 atoms, 32 k-points, with a search for the band edges over many further k-points): 35 s on 16 vCPUs (AMD EPYC)."]}}